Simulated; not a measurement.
{"material": "amorphous Ti₀.₇Mg₀.₃O₁.₇ on 4H-SiC", "family": "amorphous insulators on GaN and silicon carbide", "design": {"channel": "4H-SiC", "host": "Ti", "guest": "Mg", "share": 0.3, "nitrogen": 0}, "what": "one cell of amorphous Ti₀.₇Mg₀.₃O₁.₇", "formula": "Mg12Ti28O68", "method": "Quenched from the melt with the learned potential PET-MAD, which also gave the vibrations, and relaxed with its cell in r²SCAN (our DFT code). The gap with vibrations is from one snapshot, so its difference from the gap at rest is noisy. A gap is at Γ. It passes over one filled level for every 20 anions, and up to as many empty ones that are spread over fewer than ten atoms. Our DFT code is version 0.2.0, and VASP is version 6.6.1, in our patched build r10. PET-MAD gives forces in two ways, as the gradient of its energy and by a quicker direct prediction, which needn't agree with it. This cell was quenched with the gradient, and the glasses in the method's own check against measurements with the direct forces. The optical permittivity is from r²SCAN in VASP.", "check_against_measurements": {"summary": "Barriers for holes were compared with 18 photoemission values from three groups, mostly of simple oxides on GaN. A change of insulator within one group's values was 0.63 eV off, against 1.03 eV for predicting no change, but among the metal oxides alone it was hardly better than predicting no change. Barriers for electrons failed the same check (1.6 eV off, no better than no change), and oxynitrides, the interface's own dipole and the other properties are unchecked.", "properties": {"barrier for holes": {"bar": "missed, with an error in a change of 0.63 eV, where 0.5 was allowed and predicting no change gives 1.03", "least_change_taken_as_resolved": "0.65 eV"}}, "failed": {"barrier for electrons": "an error in a change of 1.63 eV, against a bar of 0.50 and 1.60 for predicting no change"}}, "known_limit": "Against 12 measured cases on GaN and SiC, ten of this method's conduction edges were within about 0.8 eV, as often high as low. MgO's was about 3 eV too low, and that of an oxide of Al and Ti 1.5 eV too high. So a change in the barrier for electrons between insulators was no better than predicting none.", "caveats": ["By our own rule, a cell is partly crystallised if its cations' strongest Bragg peak is over half a perfect crystal's. Glassy ones have 0.15 to 0.4 of it, and some lie between.", "The hybrid's gaps of these glasses can miss those of real films by about 2 eV either way. Silica's is 9.9 eV against a measured 8.9 (Afanas'ev and Stesmans, 2000), and MgO's barriers on GaN are 2.3 eV for holes and 0.1 for electrons, against a measured 1.2 and 2.8 (Supardan and colleagues, 2019)."], "quench_ps": 13.8, "partly_crystallised": false, "density_g_cm3": 3.261, "optical_permittivity_zz": 4.326, "gap_ev": {"r2scan": 3.482, "hse06": 4.698, "dielectric_dependent_pbe0": 5.281, "dielectric_dependent_pbe0_with_vibrations": 4.817}, "cations": {"Mg": {"anions_around": 4.833, "median_bond_angstrom": 2.037}, "Ti": {"anions_around": 5.357, "median_bond_angstrom": 1.913}}, "largest_force_left_ev_angstrom": 0.022, "structure_from_learned_potential": {"lattice_angstrom": [[11.163, 0.0, 0.0], [0.0, 11.163, 0.0], [0.0, 0.0, 11.163]], "sites_fractional": [["Ti", 0.08, 0.2946, 0.7768], ["O", 0.1539, 0.4303, 0.7208], ["O", 0.4802, 0.8011, 0.5894], ["Ti", 0.4287, 0.3313, 0.1278], ["Mg", 0.4492, 0.6937, 0.7378], ["Ti", 0.1356, 0.0257, 0.6555], ["O", 0.7049, 0.7037, 0.6429], ["Ti", 0.6306, 0.7784, 0.5245], ["Ti", 0.4253, 0.2322, 0.3661], ["O", 0.0166, 0.5909, 0.6049], ["Mg", 0.7327, 0.4475, 0.1425], ["O", 0.7003, 0.0358, 0.2605], ["O", 0.2653, 0.9805, 0.9552], ["Mg", 0.7015, 0.336, 0.4473], ["Ti", 0.9376, 0.843, 0.7919], ["Mg", 0.2484, 0.5172, 0.2932], ["Ti", 0.9402, 0.7101, 0.5083], ["O", 0.7607, 0.5249, 0.9825], ["Ti", 0.6945, 0.0242, 0.7071], ["O", 0.1266, 0.2539, 0.934], ["O", 0.9855, 0.0693, 0.5631], ["O", 0.1936, 0.9714, 0.5079], ["O", 0.498, 0.2046, 0.2305], ["Ti", 0.3189, 0.561, 0.9697], ["O", 0.0923, 0.0127, 0.2889], ["O", 0.6807, 0.9466, 0.5552], ["Mg", 0.7058, 0.7405, 0.8173], ["O", 0.9269, 0.3189, 0.905], ["O", 0.6011, 0.9723, 0.0329], ["O", 0.0493, 0.9693, 0.7888], ["O", 0.9163, 0.5129, 0.7962], ["O", 0.7717, 0.9156, 0.8009], ["O", 0.3249, 0.8634, 0.3682], ["O", 0.7952, 0.7551, 0.4243], ["Ti", 0.247, 0.1458, 0.9814], ["O", 0.3975, 0.6238, 0.3348], ["O", 0.7507, 0.4087, 0.6026], ["O", 0.4675, 0.5479, 0.6089], ["O", 0.7602, 0.4305, 0.3098], ["Ti", 0.6045, 0.4958, 0.9313], ["O", 0.4723, 0.8334, 0.8569], ["O", 0.3911, 0.3298, 0.6963], ["O", 0.299, 0.4677, 0.4897], ["Ti", 0.8842, 0.1846, 0.5557], ["Ti", 0.1221, 0.6952, 0.0816], ["O", 0.897, 0.5593, 0.4225], ["O", 0.0554, 0.8455, 0.9829], ["Ti", 0.4527, 0.5072, 0.4474], ["O", 0.2481, 0.7314, 0.9611], ["Mg", 0.3686, 0.9346, 0.5387], ["O", 0.1649, 0.1778, 0.704], ["O", 0.0299, 0.2546, 0.2256], ["Mg", 0.6425, 0.5341, 0.6475], ["O", 0.0654, 0.771, 0.4319], ["O", 0.7827, 0.158, 0.7007], ["Ti", 0.1594, 0.8843, 0.3675], ["O", 0.3449, 0.4015, 0.0011], ["O", 0.3184, 0.5774, 0.7923], ["O", 0.2311, 0.5824, 0.1263], ["O", 0.6265, 0.3627, 0.8378], ["O", 0.9235, 0.3075, 0.4406], ["O", 0.3847, 0.1687, 0.904], ["Ti", 0.3213, 0.4593, 0.6629], ["O", 0.4822, 0.0849, 0.4484], ["O", 0.6676, 0.7479, 0.9945], ["O", 0.0819, 0.4724, 0.3094], ["O", 0.4379, 0.8079, 0.1458], ["O", 0.3757, 0.3933, 0.2657], ["Ti", 0.8207, 0.7226, 0.0621], ["Ti", 0.9513, 0.3958, 0.2978], ["Ti", 0.7543, 0.6072, 0.3513], ["Ti", 0.1597, 0.1583, 0.2423], ["O", 0.0841, 0.0981, 0.078], ["O", 0.9592, 0.6305, 0.0894], ["Mg", 0.5007, 0.2439, 0.7971], ["Ti", 0.4451, 0.7789, 0.3009], ["O", 0.128, 0.8003, 0.2036], ["Mg", 0.0276, 0.9383, 0.1309], ["O", 0.732, 0.1587, 0.4646], ["Mg", 0.9218, 0.4464, 0.5636], ["O", 0.8677, 0.7286, 0.8935], ["O", 0.7414, 0.64, 0.1925], ["O", 0.8479, 0.8801, 0.1166], ["Mg", 0.4073, 0.0003, 0.8314], ["Ti", 0.7388, 0.0106, 0.11], ["O", 0.2755, 0.9449, 0.7187], ["Ti", 0.5266, 0.8221, 0.0082], ["O", 0.8413, 0.1345, 0.0595], ["O", 0.9188, 0.8129, 0.6376], ["O", 0.0912, 0.7406, 0.7777], ["O", 0.4688, 0.6049, 0.9943], ["O", 0.5734, 0.401, 0.0842], ["O", 0.9542, 0.2981, 0.6685], ["O", 0.6126, 0.6065, 0.441], ["Ti", 0.9735, 0.2296, 0.0517], ["O", 0.2867, 0.1972, 0.1313], ["O", 0.9079, 0.3899, 0.116], ["O", 0.5941, 0.6012, 0.8057], ["Ti", 0.0666, 0.5788, 0.763], ["Ti", 0.9357, 0.4887, 0.9641], ["Mg", 0.795, 0.3321, 0.7657], ["O", 0.5237, 0.3533, 0.4425], ["O", 0.5495, 0.0751, 0.7514], ["O", 0.2621, 0.1946, 0.3639], ["Ti", 0.1812, 0.8582, 0.8801], ["O", 0.0917, 0.5363, 0.934], ["O", 0.5739, 0.8574, 0.3681], ["Ti", 0.6344, 0.0326, 0.4126]]}, "structure_after_r2scan": {"lattice_angstrom": [[10.73, -0.099, 0.084], [-0.099, 11.252, -0.12], [0.084, -0.12, 11.476]], "sites_fractional": [["Ti", 0.078, 0.2775, 0.7735], ["O", 0.1513, 0.4119, 0.7142], ["O", 0.4872, 0.7861, 0.6031], ["Ti", 0.4426, 0.3088, 0.0976], ["Mg", 0.4444, 0.6813, 0.7417], ["Ti", 0.0964, 0.9948, 0.6511], ["O", 0.7509, 0.72, 0.6247], ["Ti", 0.6389, 0.7911, 0.5243], ["Ti", 0.4296, 0.25, 0.334], ["O", 0.0242, 0.6043, 0.6166], ["Mg", 0.7324, 0.4569, 0.1415], ["O", 0.6972, 0.0351, 0.2592], ["O", 0.2886, 0.9899, 0.9364], ["Mg", 0.7098, 0.3471, 0.4427], ["Ti", 0.9317, 0.8481, 0.8], ["Mg", 0.2553, 0.509, 0.2657], ["Ti", 0.9194, 0.7221, 0.5316], ["O", 0.7667, 0.5348, 0.9851], ["Ti", 0.6872, 0.0348, 0.7021], ["O", 0.1347, 0.2445, 0.9297], ["O", 0.9668, 0.0654, 0.5569], ["O", 0.1868, 0.9685, 0.5155], ["O", 0.5241, 0.2174, 0.2067], ["Ti", 0.2827, 0.5366, 0.9632], ["O", 0.0882, 0.0111, 0.2915], ["O", 0.6705, 0.9585, 0.5542], ["Mg", 0.6714, 0.7803, 0.8468], ["O", 0.9294, 0.3129, 0.8957], ["O", 0.6091, 0.9904, 0.0202], ["O", 0.0412, 0.9683, 0.8219], ["O", 0.9211, 0.5139, 0.8019], ["O", 0.7649, 0.9256, 0.7883], ["O", 0.3139, 0.8335, 0.3934], ["O", 0.7967, 0.7707, 0.4165], ["Ti", 0.2476, 0.1399, 0.99], ["O", 0.4019, 0.6109, 0.3335], ["O", 0.7572, 0.4165, 0.5976], ["O", 0.4735, 0.5395, 0.617], ["O", 0.7754, 0.4367, 0.3044], ["Ti", 0.6122, 0.5054, 0.9189], ["O", 0.4849, 0.8253, 0.8652], ["O", 0.3885, 0.3209, 0.7061], ["O", 0.3008, 0.4559, 0.4953], ["Ti", 0.8812, 0.1933, 0.5495], ["Ti", 0.1248, 0.7133, 0.0849], ["O", 0.8898, 0.5752, 0.448], ["O", 0.0777, 0.8489, 0.0023], ["Ti", 0.4554, 0.5112, 0.456], ["O", 0.2716, 0.7388, 0.9621], ["Mg", 0.3375, 0.883, 0.5685], ["O", 0.1425, 0.146, 0.7076], ["O", 0.0307, 0.2529, 0.2143], ["Mg", 0.6639, 0.5554, 0.6404], ["O", 0.0439, 0.78, 0.4368], ["O", 0.7712, 0.1715, 0.6913], ["Ti", 0.1478, 0.8818, 0.3735], ["O", 0.3265, 0.3944, 0.996], ["O", 0.289, 0.5791, 0.7761], ["O", 0.2357, 0.587, 0.1153], ["O", 0.6311, 0.3733, 0.8313], ["O", 0.933, 0.3148, 0.4363], ["O", 0.4222, 0.1896, 0.9565], ["Ti", 0.3196, 0.446, 0.6604], ["O", 0.4886, 0.1083, 0.4129], ["O", 0.6357, 0.7375, 0.0211], ["O", 0.0778, 0.483, 0.3005], ["O", 0.4252, 0.8051, 0.1573], ["O", 0.3688, 0.3769, 0.2343], ["Ti", 0.8077, 0.7223, 0.0614], ["Ti", 0.9546, 0.3866, 0.2886], ["Ti", 0.7615, 0.6178, 0.3545], ["Ti", 0.1606, 0.1543, 0.2454], ["O", 0.09, 0.0934, 0.0754], ["O", 0.9651, 0.6375, 0.0697], ["Mg", 0.5003, 0.2466, 0.8082], ["Ti", 0.4399, 0.7708, 0.3074], ["O", 0.1263, 0.7981, 0.2169], ["Mg", 0.0227, 0.9412, 0.138], ["O", 0.7334, 0.1708, 0.4587], ["Mg", 0.9403, 0.4506, 0.5593], ["O", 0.8412, 0.7502, 0.9026], ["O", 0.746, 0.6375, 0.1975], ["O", 0.8428, 0.8783, 0.1153], ["Mg", 0.475, 0.0094, 0.9106], ["Ti", 0.7359, 0.0126, 0.1078], ["O", 0.2379, 0.892, 0.7168], ["Ti", 0.4664, 0.7509, 0.0072], ["O", 0.8445, 0.134, 0.0549], ["O", 0.9674, 0.8515, 0.6429], ["O", 0.074, 0.7336, 0.8097], ["O", 0.4559, 0.5899, 0.9665], ["O", 0.5745, 0.4096, 0.064], ["O", 0.9562, 0.3008, 0.6612], ["O", 0.6188, 0.6125, 0.4503], ["Ti", 0.9773, 0.2299, 0.0424], ["O", 0.2941, 0.1753, 0.1391], ["O", 0.911, 0.3876, 0.1031], ["O", 0.6125, 0.6158, 0.7977], ["Ti", 0.0833, 0.5789, 0.7616], ["Ti", 0.9396, 0.4857, 0.9599], ["Mg", 0.7986, 0.343, 0.7545], ["O", 0.5275, 0.366, 0.4205], ["O", 0.5425, 0.0786, 0.7663], ["O", 0.2602, 0.2024, 0.3602], ["Ti", 0.1938, 0.8596, 0.8747], ["O", 0.1078, 0.5178, 0.9286], ["O", 0.5694, 0.8514, 0.3772], ["Ti", 0.6343, 0.0412, 0.4058]]}, "run_times": ["r²SCAN and HSE06 on the channel's crystal in our DFT code (8 atoms): 8 s on 16 vCPUs (Intel Xeon).", "melt and quench of the insulator on the channel with PET-MAD, 10 runs (280 atoms): 852 to 2,344 s each on 16 vCPUs (AMD EPYC, Intel Xeon).", "r²SCAN relaxation of the stack in our DFT code, 10 runs (376 atoms): 196 to 450 s each on 16 vCPUs (AMD EPYC, Intel Xeon).", "melt, quench and vibrations of the glass with PET-MAD, on its energy's gradient, 6 runs (108 atoms): 3,245 to 3,509 s each on 4 vCPUs (AMD EPYC).", "r²SCAN relaxation of the glass in our DFT code, 6 runs (108 atoms): 197 to 455 s each on 16 vCPUs (AMD EPYC).", "levels of the glass in our DFT code, once with HSE06 and twice with dielectric-dependent PBE0, 6 runs (108 atoms): 265 to 633 s each on 16 vCPUs (AMD EPYC, Intel Xeon)."]}